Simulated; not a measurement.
{"formula": "BaCuO2", "space_group": "C2/m", "property": "magnetic ground state among collinear orders", "method": {"name": "r²SCAN+U (U = 3 eV on Cu)", "program": "dft", "known_error": "It can choose the wrong order, or give one to a crystal that really has none, and on three antiferromagnets of divalent Cu in our tests, r²SCAN with a U made the strongest coupling 1.3 to 1.9 times the measured one. Its competing phases and elements may have used any of our builds. Put on one zero, their energies agreed within 0.13 meV per atom in nine of ten, but about one magnetic run in fifty ended in another state."}, "notes": ["The moments are spins alone, and a site's is that within a sphere whose radius is about 0.4 of its atom's shortest bond.", "In our tests on ten oxides and oxychlorides of divalent Cu, the gap in r²SCAN with a U missed measured ones by 0.4 eV on average, and was from 1.0 too narrow to 0.4 too wide.", "With a U, an order of the d orbitals can distort a crystal far more than it really does."], "caution": "Some of these results are doubtful; see the notes after them.", "values": {"magnetic_order": "antiferromagnetic", "kind_of_order_is_decided_in_this_method": true, "net_moment_μB_per_formula_unit": 0.0, "site_moments_μB": {"Cu": [0.45, -0.45], "O": [0.23, -0.23]}, "list_of_orders": [{"order": "the ground state's order (spins opposed in all of the Cu–Cu pairs at 4.11 Å, half at 4.19 Å, half at 6.31 Å, none at 6.41 Å and all at 7.31 Å)", "energy_meV_per_magnetic_atom": -2.6}, {"order": "spins opposed in all of the Cu–Cu pairs at 4.11 Å, half at 4.19 Å, half at 6.31 Å, none at 6.41 Å and none at 7.31 Å", "energy_meV_per_magnetic_atom": -2.5}, {"order": "spins opposed in none of the Cu–Cu pairs at 4.11 Å, all at 4.19 Å, none at 6.31 Å, all at 6.41 Å and none at 7.31 Å", "energy_meV_per_magnetic_atom": -2.2}, {"order": "spins opposed in all of the Cu–Cu pairs at 4.11 Å, half at 4.19 Å, half at 6.31 Å, all at 6.41 Å and none at 7.31 Å", "energy_meV_per_magnetic_atom": -1.6}, {"order": "parallel spins", "energy_meV_per_magnetic_atom": 0}]}, "structure": {"cell": {"a": 7.306, "b": 4.106, "c": 6.419, "beta": 113.91}, "sites": [["Ba", "2a", 0, 0, 0], ["Cu", "2d", 0, 0.5, 0.5], ["O", "4i", 0.4073, 0, 0.2056]], "relaxed_in": "r²SCAN+U (U = 3 eV on Cu)", "starting_structure": "a calculated one from the Alexandria database"}, "ground_state": {"method": "r²SCAN+U", "program": "dft", "energy_above_hull_meV_per_atom": 214}, "notes_on_the_results": {"notes": ["By their coarse meshes of k-points, the list's energies can be several meV off.", "The crystal's relaxation began in space group R-3m with 4 atoms in the primitive cell, and didn't keep that symmetry.", "The crystal lies 214 meV per atom above another structure of this formula, one from the Materials Project in space group Cmcm.", "Spins are opposed in all of the Cu–Cu pairs at 4.11 Å and in half at 4.19 Å. The spins form alternating (1 −1 0) layers, 3.5 Å apart.", "This is the lowest state found from nine collinear starts. The list's distances and energies, per Cu, are from rougher runs with fewer k-points, on the structure relaxed from parallel spins. With the two compared states relaxed and with the full k-points, this state lies 2.6 meV per Cu below parallel spins. The list leaves out further states, from −1.6 up. In the list, the state at 0 is a metal.", "The electrons with a U may settle in several states, and this is the lowest that a search found in this cell. The orbitals with a U have less symmetry than the starting structure, and the atoms were free to follow. A run that starts from free atoms' orbitals, with high parallel spins, ends instead in a metal. That lies 17 meV per atom above the lowest state that a search of the orbitals finds, with both on a starting guess that a learned potential had relaxed and DFT hadn't."]}}